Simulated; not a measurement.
{"formula": "V3WIr4", "space_group": "Pmmm", "property": "relaxed structure and formation energy", "method": {"name": "r²SCAN", "program": "dft", "known_error": "On magnetic metals in our tests, it missed measured formation enthalpies by 0.08 eV per atom and volumes by 2% on average. Its competing phases and elements may have used any of our builds. Put on one zero, their energies agreed within 0.13 meV per atom in nine of ten, but about one magnetic run in fifty ended in another state."}, "notes": ["A learned potential took the relaxation's first steps, and DFT finished it. No distortion of lower symmetry was looked for, except any that an order of spins or orbitals brings, so the crystal may be unstable against one.", "The values with spin–orbit coupling rest on a further run, with no atom moved and the spins started along c. All the others leave it out.", "The hull is built from a list of measured and predicted phases of these elements, in the same method. Most of those were relaxed by a learned potential and then loosely by DFT, which in a few left the potential's cell as it was.", "In our tests the cohesive energies of 22 transition metals missed by 0.4 eV per atom on average, and a compound carries its elements' errors in proportion.", "The states at the Fermi level are averaged over about 0.1 eV.", "A label such as V1 counts that element's sites, in the structure's order.", "The formation energy is relative to bcc V, bcc W and fcc Ir.", "Our list of phases has no other structure of this formula, so none was compared."], "caution": "Some of these results are doubtful; see the notes after them.", "structure": {"cell": {"a": 3.73, "b": 3.886, "c": 7.732}, "sites": [["V", "1a", 0, 0, 0], ["V", "2r", 0, 0.5, 0.2489], ["W", "1c", 0, 0, 0.5], ["Ir", "1f", 0.5, 0.5, 0], ["Ir", "1h", 0.5, 0.5, 0.5], ["Ir", "2s", 0.5, 0, 0.2477]], "relaxed_in": "r²SCAN", "before_relaxation": {"source": "a calculated one from the Alexandria database", "space_group": "Pmmm", "cell": {"a": 3.778, "b": 3.9, "c": 7.757}, "sites": [["V", "1a", 0, 0, 0], ["V", "2r", 0, 0.5, 0.2484], ["W", "1c", 0, 0, 0.5], ["Ir", "1f", 0.5, 0.5, 0], ["Ir", "1h", 0.5, 0.5, 0.5], ["Ir", "2s", 0.5, 0, 0.2472]]}}, "values": {"formation_energy_eV_per_atom": -0.48, "energy_above_hull_meV_per_atom": 50, "cohesive_energy_eV_per_atom": 6.79, "band_gap_eV": 0.0, "states_at_fermi_level_per_eV_per_atom": 0.85, "unenhanced_sommerfeld_coefficient_mJ_per_K2_per_mol_of_atoms": 2.02, "density_g_per_cm3": 16.38, "volume_Å3_per_atom": 14.01, "magnetic_order": "antiferromagnetic", "kind_of_order_is_decided_in_this_method": true, "net_moment_μB_per_formula_unit": 0.0, "formation_energy_with_spin_orbit_eV_per_atom": -0.477, "band_gap_with_spin_orbit_eV": 0.0, "states_at_fermi_level_with_spin_orbit_per_eV_per_atom": 0.9, "dimensions_of_bonding": 3, "is_polar": false, "nearest_neighbours_Å": {"V–Ir": 2.67, "W–Ir": 2.69}, "neighbours": {"V1": "8 Ir (4 at 2.67 and 4 at 2.69 Å) and 4 V at 2.73 Å [cuboctahedron]", "V2": "8 Ir (2 at 2.68 and 6 at 2.69 Å), 2 V at 2.73 Å and 2 W at 2.75 Å [cuboctahedron]", "W": "8 Ir (4 at 2.69 and 4 at 2.70 Å) and 4 V at 2.75 Å [cuboctahedron]", "Ir1": "8 V (4 at 2.68 and 4 at 2.69 Å) and 4 Ir at 2.73 Å [cuboctahedron]", "Ir2": "4 V at 2.69 Å, 4 W at 2.69 Å and 4 Ir at 2.75 Å [cuboctahedron]", "Ir3": "6 V (2 at 2.67 and 4 at 2.69 Å), 2 W at 2.70 Å and 4 Ir (2 at 2.73 and 2 at 2.75 Å) [cuboctahedron]"}, "shortest_distances_of_other_pairs_Å": {"W–W": 3.73}, "lowest_mixture_of_other_formulas": [{"formula": "VIr", "space_group": "Cmmm", "share_of_atoms": 0.75, "formation_energy_eV_per_atom": -0.605, "structure_is_from": "the Materials Project"}, {"formula": "WIr", "space_group": "Pmma", "share_of_atoms": 0.25, "formation_energy_eV_per_atom": -0.301, "structure_is_from": "the Materials Project"}], "energy_above_that_mixture_meV_per_atom": 50}, "notes_on_the_results": {"notes": ["DFT often gives a metal weak moments that the real one lacks, so this one's may not be real."]}, "run_times": {"relaxation_and_ground_state": ["The learned potential PET-OMat, first guess at the structure, which DFT may not use (8 atoms): 7 s on 4 vCPUs (AMD EPYC).", "r²SCAN single point, 7 runs (8 atoms): from 7 s (294 k-points, light settings) to 31 s (300 k-points, spin-polarised, light settings) on 4 vCPUs, summing to 95 s.", "r²SCAN single point, 10 runs (spin-polarised): from 15 s (16 atoms, 160 k-points, light settings) to 62 s (16 atoms, 400 k-points) on 16 vCPUs (Intel Xeon), summing to 4.3 min.", "r²SCAN relaxation, 4 runs (spin-polarised): from 24 s (8 atoms, 320 k-points, 5 steps) to 89 s (16 atoms, 400 k-points, 4 steps) on 16 vCPUs (Intel Xeon), summing to 2.8 min.", "r²SCAN single point with band energies (16 atoms, 400 k-points, bands at 190 k-points, spin-polarised): 79 s on 16 vCPUs (Intel Xeon).", "r²SCAN single point with density of states (16 atoms, 98 k-points, 784-point k-mesh for the density of states, spin-polarised): 46 s on 16 vCPUs (Intel Xeon).", "r²SCAN+SOC single point with density of states (16 atoms, 98 k-points, 784-point k-mesh for the density of states): 2.4 min on 16 vCPUs (Intel Xeon).", "Together these used 3.2 vCPU-hours."]}}